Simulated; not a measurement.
{"formula": "Pd5AuIn4", "space_group": "P4/mmm", "property": "optical response and colour of a metal", "method": {"name": "r²SCAN", "program": "dft", "known_error": "In our tests on 21 metals, its reflectance near 633 nm missed the measured one by 4 percentage points in the median, but by 19 to 28 in copper, TiN and AuAl₂, and in an earlier test by 38 in VN."}, "notes": ["The spectrum is that of independent particles, without local fields or spin–orbit coupling. The free electrons' damping isn't calculated, but taken as 0.1 eV. The transitions between bands are smeared by 0.1 eV, and their lifetimes, which would smooth peaks and dips, are left out.", "A reflectance is a flat surface's at normal incidence, and the colour is that of its mirror reflection in daylight. They and ε are means over polarisations. The film is free-standing and has that mean ε, and the sunlight is AM1.5G. The sphere is far smaller than the wavelength, and a value for a range is a mean over photon energy.", "The lowest plasmon is taken as the first energy at which ε₁ rises through zero with an ε₂ under 2, or under 5 if that zero is sharp. The strongest peak of energy loss can lie far higher. Over 8 eV ε₁ often grazes zero, so the plasmon can be many eV wide, and another zero could have counted. Its energy hasn't been tested against measurement."], "structure": {"cell": {"a": 3.293, "c": 15.824}, "sites": [["Pd", "1a", 0, 0, 0], ["Pd", "2g", 0, 0, 0.204], ["Pd", "2g", 0, 0, 0.3994], ["Au", "1d", 0.5, 0.5, 0.5], ["In", "2h", 0.5, 0.5, 0.1019], ["In", "2h", 0.5, 0.5, 0.3069]], "relaxed_in": "r²SCAN", "starting_structure": "a calculated one from the Alexandria database"}, "values": {"unscreened_plasma_energy_of_free_electrons_eV": 6.81, "least_unscreened_plasma_energy_over_polarisations_eV": 5.81, "polarisation_of_plasmon_and_onset": "across c", "lowest_plasmon_eV": 11.18, "interband_onset_eV": null, "reflectance_percent": {"450 nm": 43, "550 nm": 52, "633 nm": 66, "650 nm": 68}, "permittivity_at_633_nm": {"ε1": -7.7, "ε2": 8.2}, "interband_ε2": {"0.5 eV": 41, "0.75 eV": 30, "1 eV": 8.8, "1.25 eV": 12, "1.5 eV": 12, "2 eV": 7.6, "3 eV": 7.6, "5 eV": 6.4}, "plasmonic_quality_−ε1/ε2_at_633_nm": 0.94, "colour_CIELAB": {"L*": 78, "a*": 5, "b*": 11, "C*": 12}, "sunlight_absorbed_by_an_opaque_piece_percent": 31, "daylight_through_a_10_nm_film_percent": 43, "width_of_hyperbolic_range_eV": 0.0, "absorption_of_a_small_sphere_in_water_um2_per_um3": {"400 to 700 nm": 29, "700 to 1350 nm": 4.2}, "mean_interband_ε2_from_800_to_2500_nm": 18}, "ground_state": {"method": "r²SCAN", "program": "dft", "energy_above_hull_meV_per_atom": 27, "magnetic_order": "none"}, "notes_on_the_results": {"notes": ["The free electrons' plasma energy is 6.81 eV (7.3 across c and 5.8 along c). The plasmon is given for light polarised across c, where the crystal conducts best. That polarisation's ε₁ first rises through zero at 3.59 eV, but with an ε₂ of 6.5 that is too damped to count as a plasmon. The lowest zero that is sharp, or has little loss, is the plasmon at 11.18 eV.", "Up to 8 eV, the mean ε₂ of the transitions between bands has a local peak of 14 at 1.4 eV. For light polarised across c, the ε₂ of the transitions between bands is already over 1 at 0.3 eV, the lowest energy that is looked at, so no onset is given. A clear window, in which it stays under 1 just above the plasmon, is looked for only where the plasmon lies under 5 eV.", "At 633 nm, depending on the polarisation, it reflects 64% across c and 70% along c, a contrast of 6 points.", "The absorption of a small sphere of it in water has no strong, clear peak between 0.5 and 5 eV. The sphere's plasmon needs ε₁ near −3.5 and a small ε₂.", "From 2.60 eV to 3.59 eV, ε₁ is negative for one polarisation and positive for another, and that is the widest of several such stretches. But to count as hyperbolic it has to be larger in size than ε₂ in both, and no such range is 0.05 eV wide. Within that stretch it comes nearest at 2.96 eV, where ε is −2.1 + 7.6i across c and 1.3 + 8.2i along c."]}, "run_times": {"this_property": ["r²SCAN single point with independent-particle optics (10 atoms, 507 k-points, 161 bands, k·p interpolation between the k-points): 2.3 min on 4 vCPUs (Intel Xeon)."]}}